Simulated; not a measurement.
{"formula": "CuMg14ZnO16", "space_group": "Pmmm", "property": "altermagnetism and spin splitting", "method": {"name": "r²SCAN+U (U = 3 eV on Cu)", "program": "dft", "known_error": "Its classing of a given order agreed with a second analysis for all 137 antiferromagnets in our tests, so it is as sure as the calculated order and structure."}, "notes": ["The remaining notes are on the crystal's structure and ground state.", "In our tests on ten oxides and oxychlorides of divalent Cu, the gap in r²SCAN with a U missed measured ones by 0.4 eV on average, and was from 1.0 too narrow to 0.4 too wide.", "r²SCAN+U can choose the wrong magnetic order, or give one to a crystal that really has none."], "values": {"is_altermagnet": false, "largest_spin_moment_within_a_sphere_μB": 0.67}, "structure": {"cell": {"a": 4.203, "b": 8.371, "c": 8.485}, "sites": [["Cu", "1a", 0, 0, 0], ["Mg", "1c", 0, 0, 0.5], ["Mg", "1g", 0, 0.5, 0.5], ["Mg", "2o", 0.5, 0.2473, 0], ["Mg", "2p", 0.5, 0.2498, 0.5], ["Mg", "2s", 0.5, 0, 0.2508], ["Mg", "2t", 0.5, 0.5, 0.2496], ["Mg", "4u", 0, 0.2475, 0.2507], ["Zn", "1e", 0, 0.5, 0], ["O", "1b", 0.5, 0, 0], ["O", "1d", 0.5, 0, 0.5], ["O", "1f", 0.5, 0.5, 0], ["O", "1h", 0.5, 0.5, 0.5], ["O", "2m", 0, 0.2413, 0], ["O", "2n", 0, 0.2525, 0.5], ["O", "2q", 0, 0, 0.2607], ["O", "2r", 0, 0.5, 0.2495], ["O", "4v", 0.5, 0.2504, 0.2487]], "relaxed_in": "r²SCAN+U (U = 3 eV on Cu)", "starting_structure": "a calculated one from the Materials Project"}, "ground_state": {"method": "r²SCAN+U", "program": "dft", "energy_above_hull_meV_per_atom": 16, "magnetic_order": "antiferromagnetic"}, "notes_on_the_results": {"notes": ["In the calculated order, spins are opposed in all of the Cu–Cu pairs at 4.20 Å. The real crystal's pattern can be another.", "It isn't an altermagnet, since a translation takes one spin's atoms to the other's, which makes the two spins' bands the same at every k-point. None of the orders that were searched is one."]}}